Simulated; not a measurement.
{"formula": "Ti3Cr3Si5", "space_group": "C2/m", "property": "plasma frequency and Fermi velocity", "method": {"name": "r²SCAN", "program": "The DFT code and BoltzTraP2 26.3.1", "known_error": "In our tests on 28 metals, its plasma frequencies missed the measured ones by 13% in the median and were mostly too high, most of all in the magnets Fe and FeSn, at 1.7 and 2.6 times the measured."}, "notes": ["BoltzTraP2 interpolated the bands from 386 irreducible k-points. The sums over the Fermi surface are at 300 K, without spin–orbit coupling. The plasma frequency is Drude's, unscreened. All electrons are taken to have one mean free path λ, which isn't calculated. Correlations that make electrons heavier are left out.", "These are the figures of the magnetic order that is given, and can change much with that order.", "The remaining notes are on the crystal's structure and ground state.", "r²SCAN puts the magnetic metals Cr, Fe and Co too low in energy beside many of their compounds, so one that has been made can seem unstable, most of all where that element is among its competing phases.", "r²SCAN can give a metal moments that are too large, or that the real one lacks, and can choose the wrong order."], "caution": "The crystal's structure or ground state is in some doubt; see the notes after the results.", "structure": {"cell": {"a": 17.57, "b": 4.836, "c": 7.559, "beta": 115.09}, "sites": [["Ti", "4i", 0.0661, 0, 0.8117], ["Ti", "4i", 0.1413, 0, 0.249], ["Ti", "4i", 0.3577, 0, 0.9741], ["Cr", "4i", 0.4382, 0, 0.6836], ["Cr", "8j", 0.1908, 0.2472, 0.6898], ["Si", "4g", 0, 0.2564, 0], ["Si", "4i", 0.0662, 0, 0.477], ["Si", "4i", 0.2177, 0, 0.0127], ["Si", "4i", 0.2884, 0, 0.5828], ["Si", "4i", 0.4355, 0, 0.3564]], "relaxed_in": "r²SCAN", "starting_structure": "a calculated one from the Alexandria database"}, "values": {"plasma_frequency_eV": 1.73, "rms_fermi_velocity_1e5_m_per_s": 1.68, "resistivity_times_mean_free_path_1e-16_ohm_m2": 29.5, "lowest_plasma_frequency_eV": 1.15, "highest_plasma_frequency_eV": 2.48, "resistivity_times_mean_free_path_along_best_axis_1e-16_ohm_m2": 15.7, "resistivity_times_mean_free_path_along_worst_axis_1e-16_ohm_m2": 58.7}, "ground_state": {"method": "r²SCAN", "program": "dft", "energy_above_hull_meV_per_atom": 19, "magnetic_order": "antiferromagnetic", "kind_of_order_is_decided_in_this_method": false}, "notes_on_the_results": {"notes": ["The plasma frequency is 2.48 eV along b, 1.25 at 23° from c and 1.15 at 22° from [101], with a root mean square of 1.73. On their own k-mesh, these sums have 0.54 states per eV and atom at the Fermi level.", "The resistivity times λ is 15.7 × 10⁻¹⁶ Ω m² along b, 47.4 at 17° from c and 58.7 at 17° from the normal to the bc plane, with a harmonic mean of 29.5.", "The remaining notes are on the crystal's structure and ground state.", "The magnetic order is undecided, since the lowest states are too close to rank with confidence.", "In its magnetic order, a distortion shifts atoms by up to 0.01 Å, which is averaged out in the structure that is given."]}, "run_times": {"this_property": ["r²SCAN single point with band energies, 3 runs (22 atoms, 330 k-points, spin-polarised): from 3.5 min (bands at 141 k-points) to 5.0 min (bands at 320 k-points) on 16 vCPUs (AMD EPYC), summing to 13 min.", "BoltzTraP2, band interpolation and Boltzmann transport, 2 runs (22 atoms, 20 bands): 5 s (141 irreducible k-points) and 5 s (386 irreducible k-points) on 4 vCPUs (Intel Xeon).", "Together these used 3.5 vCPU-hours."]}}